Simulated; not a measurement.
{"formula": "PaMnFeP2", "space_group": "I-4m2", "property": "relaxed structure and formation energy", "method": {"name": "r²SCAN", "program": "dft", "known_error": "On compounds of Pa to Cm in our tests, with or without rVV10, it missed over 50 measured formation enthalpies by 0.07 to 0.08 eV per atom and 147 volumes by 2.2% on average. Its competing phases and elements may have used any of our builds. Put on one zero, their energies agreed within 0.13 meV per atom in nine of ten, but about one magnetic run in fifty ended in another state."}, "notes": ["A learned potential took the relaxation's first steps, and DFT finished it. No distortion of lower symmetry was looked for, except any that an order of spins or orbitals brings, so the crystal may be unstable against one.", "The values with spin–orbit coupling rest on a further run, with no atom moved. All the others leave it out. With Pa to Cm we haven't tested the coupling's effect on the formation energy against measurement, and it can differ much between functionals and between programs.", "The hull is built from a list of measured and predicted phases of these elements, in the same method. Most of those were relaxed by a learned potential and then loosely by DFT, which in a few left the potential's cell as it was.", "In our tests the cohesive energies of 22 transition metals missed by 0.4 eV per atom on average, and a compound carries its elements' errors in proportion.", "In our tests the cohesive energies of Th to Cm missed by up to 1 eV per atom.", "The states at the Fermi level are averaged over about 0.1 eV.", "Our list of phases has no other structure of this formula, so none was compared.", "Few compounds of Pa have been made, so a missing competing phase is likelier than usual.", "r²SCAN puts the magnetic metals Cr, Fe and Co too low in energy beside many of their compounds, so one that has been made can seem unstable, most of all where that element is among its competing phases. In our tests, the formation energies of CoSb, Co₂P, Zr₂Co, HfCo₂, FeGe, FeSi and Cr₃Si lay about 0.1 to 0.2 eV per atom above measured ones, but those of Pt's alloys with Cr or Fe (CrPt₃, FePt, FePt₃ and Fe₃Pt) lay about as far below.", "Protactinium has no stable isotope, so this crystal is radioactive.", "DFT can miss strong correlation in the 5f bands of protactinium, so the real states at the Fermi level may be quite different."], "values": {"formation_energy_eV_per_atom": -0.825, "energy_above_hull_meV_per_atom": 81, "cohesive_energy_eV_per_atom": 5.03, "band_gap_eV": 0.0, "states_at_fermi_level_per_eV_per_atom": 0.4, "unenhanced_sommerfeld_coefficient_mJ_per_K2_per_mol_of_atoms": 0.95, "density_g_per_cm3": 9.59, "volume_Å3_per_atom": 13.98, "magnetic_order": "none", "formation_energy_with_spin_orbit_eV_per_atom": -0.836, "band_gap_with_spin_orbit_eV": 0.0, "states_at_fermi_level_with_spin_orbit_per_eV_per_atom": 0.41, "dimensions_of_bonding": 3, "is_polar": false, "nearest_neighbours_Å": {"Fe–P": 2.21, "Mn–P": 2.21, "Pa–P": 3.02}, "neighbours": {"Pa": "8 P at 3.02 Å, 4 Mn at 3.03 Å, 4 Fe at 3.03 Å and 4 Pa at 3.88 Å [2 more P at 3.39 Å]", "Mn": "4 P at 2.21 Å, 4 Fe at 2.74 Å and 4 Pa at 3.03 Å [MnP₄ tetrahedron, angles 103 to 123°]", "Fe": "4 P at 2.21 Å, 4 Mn at 2.74 Å and 4 Pa at 3.03 Å [FeP₄ tetrahedron, angles 103 to 123°]", "P": "2 Mn at 2.21 Å, 2 Fe at 2.21 Å, 1 P at 2.53 Å and 4 Pa at 3.02 Å"}, "shortest_distances_of_other_pairs_Å": {"Mn–Mn": 3.88, "Fe–Fe": 3.88}, "lowest_mixture_of_other_formulas": [{"formula": "MnFeP", "space_group": "P-62m", "share_of_atoms": 0.6, "formation_energy_eV_per_atom": -0.536, "structure_is_by_analogy": true}, {"formula": "PaP", "space_group": "Fm-3m", "share_of_atoms": 0.4, "formation_energy_eV_per_atom": -1.461, "structure_is_by_analogy": true}], "energy_above_that_mixture_meV_per_atom": 81}, "structure": {"cell": {"a": 3.877, "c": 9.3}, "sites": [["Pa", "2a", 0, 0, 0], ["Mn", "2c", 0, 0.5, 0.25], ["Fe", "2d", 0, 0.5, 0.75], ["P", "4e", 0, 0, 0.3642]], "relaxed_in": "r²SCAN", "before_relaxation": {"source": "a calculated one from the Alexandria database", "space_group": "I-4m2", "cell": {"a": 3.895, "c": 9.308}, "sites": [["Pa", "2a", 0, 0, 0], ["Mn", "2c", 0, 0.5, 0.25], ["Fe", "2d", 0, 0.5, 0.75], ["P", "4e", 0, 0, 0.3668]]}}, "notes_on_the_results": {"notes": ["Through its 8 P, Pa shares faces with 4 Pa, edges with 4 Pa, 4 Mn and 4 Fe, and corners with 8 Mn and 8 Fe. Through its 4 P, Mn shares edges with 4 Pa and 4 Fe, and corners with 8 Pa and 4 Mn (Mn–P–Mn 123°). Through its 4 P, Fe shares edges with 4 Pa and 4 Mn, and corners with 8 Pa and 4 Fe (Fe–P–Fe 123°).", "The formation energy is relative to tetragonal Pa, antiferromagnetic δ-Mn (lower in r²SCAN than its usual form), ferromagnetic bcc Fe and black P (measured enthalpies usually start from red P or else from white P, which lies higher).", "This is the lowest state found from 14 collinear starts. With the two compared states relaxed and with the full k-points, this state lies 112 meV per Pa or Mn or Fe atom below the state whose large Mn and Fe spins are parallel."]}, "run_times": {"relaxation_and_ground_state": ["The learned potential PET-OMat, first guess at the structure, which DFT may not use (5 atoms): 8 s on 4 vCPUs (Intel Xeon).", "r²SCAN single point, 22 runs: from 8 s (5 atoms, 600 k-points, light settings) to 51 s (10 atoms, 288 k-points, spin-polarised, light settings) on 4 vCPUs (Intel Xeon), summing to 9.4 min.", "r²SCAN single point, 3 runs (spin-polarised, light settings): from 15 s (10 atoms, 300 k-points) to 35 s (20 atoms, 150 k-points) on 16 vCPUs (Intel Xeon), summing to 68 s.", "r²SCAN relaxation, 4 runs (5 atoms, 512 k-points): from 14 s (6 steps) to 49 s (spin-polarised, 8 steps) on 4 vCPUs (Intel Xeon), summing to 2.3 min.", "r²SCAN relaxation, 2 runs (10 atoms, 256 k-points, spin-polarised, 9 steps): 33 to 34 s each on 16 vCPUs (Intel Xeon).", "r²SCAN single point (5 atoms, 576 k-points, spin-polarised, light settings): 36 s on 4 vCPUs (Intel Xeon).", "r²SCAN single point with band energies (5 atoms, 600 k-points, bands at 284 k-points): 22 s on 4 vCPUs (Intel Xeon).", "r²SCAN single point with density of states (5 atoms, 256 k-points, 2,048-point k-mesh for the density of states): 13 s on 4 vCPUs (Intel Xeon).", "r²SCAN+SOC single point with density of states (5 atoms, 256 k-points, 2,048-point k-mesh for the density of states): 16 s on 16 vCPUs (Intel Xeon).", "Together these used 92 vCPU-minutes."]}}